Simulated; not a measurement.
{"formula": "MgV4O9", "space_group": "P4/n", "property": "relaxed structure and formation energy", "method": {"name": "r²SCAN+U (U = 1 eV on V)", "program": "dft", "known_error": "On oxides and halides with a U in our tests, it missed measured formation enthalpies by 0.03 eV per atom and volumes by 1% on average. Its competing phases and elements may have used any of our builds. Put on one zero, their energies agreed within 0.13 meV per atom in nine of ten, but about one magnetic run in fifty ended in another state."}, "notes": ["A learned potential took the relaxation's first steps, and DFT finished it. No distortion of lower symmetry was looked for, except any that an order of spins or orbitals brings, so the crystal may be unstable against one.", "The hull is built from a list of measured and predicted phases of these elements, in the same method. Most of those were relaxed by a learned potential and then loosely by DFT, which in a few left the potential's cell as it was.", "The energies of the metals with a U, and of O₂, F₂ and Cl₂, each have a shift that is fitted to measured formation enthalpies.", "A label such as O1 counts that element's sites, in the structure's order.", "The formation energy is relative to hcp Mg, V's fitted energy and O₂'s fitted energy.", "In our tests on six oxides and oxyhalides of Ti or V with one d electron, the gap in r²SCAN with a U was 0.1 to 0.7 eV too narrow in three, but about 0.8 too wide in the three whose measured gaps are only 0.1 to 0.2 eV.", "r²SCAN+U can choose the wrong magnetic order, or give one to a crystal that really has none.", "A U can give moments to a compound with one d electron that really has none, as it does the metal SrVO₃, and VO₂, whose ions really pair."], "caution": "Some of these results are doubtful; see the notes after them.", "values": {"formation_energy_eV_per_atom": -2.515, "energy_above_hull_meV_per_atom": 57, "band_gap_eV": 2.29, "gap_is_direct": false, "least_direct_gap_eV": 2.3, "density_g_per_cm3": 3.84, "volume_Å3_per_atom": 11.48, "magnetic_order": "antiferromagnetic", "kind_of_order_is_decided_in_this_method": true, "net_moment_μB_per_formula_unit": 0.0, "dimensions_of_bonding": 3, "is_polar": false, "nearest_neighbours_Å": {"V–O": 1.61, "Mg–O": 2.27}, "neighbours": {"Mg": "8 O (4 at 2.27 and 4 at 2.28 Å) [MgO₈ square antiprism]", "V": "5 O (1 at 1.61 and 4 at 1.93 to 2.03 Å) [VO₅ square pyramid]", "O1": "4 V at 2.03 Å", "O2": "1 V at 1.61 Å and 1 Mg at 2.27 Å", "O3": "3 V (1 at 1.93, 1 at 1.94 and 1 at 1.97 Å) and 1 Mg at 2.28 Å"}, "shortest_distances_of_other_pairs_Å": {"V–V": 2.97, "Mg–V": 3.28}, "lowest_mixture_of_other_formulas": [{"formula": "VO2", "space_group": "P2_1/c", "share_of_atoms": 0.357, "formation_energy_eV_per_atom": -2.465, "structure_is_from": "our own calculations"}, {"formula": "V5O9", "space_group": "P1", "share_of_atoms": 0.333, "formation_energy_eV_per_atom": -2.499, "structure_is_from": "the Materials Project"}, {"formula": "Mg3V2O8", "space_group": "Cmce", "share_of_atoms": 0.309, "formation_energy_eV_per_atom": -2.774, "structure_is_from": "the Materials Project"}], "energy_above_that_mixture_meV_per_atom": 57}, "structure": {"origin_choice": 2, "cell": {"a": 8.165, "c": 4.821}, "sites": [["Mg", "2c", 0.25, 0.25, 0.317], ["V", "8g", 0.0338, 0.6584, 0.1401], ["O", "2a", 0.25, 0.75, 0], ["O", "8g", 0.0138, 0.3164, 0.5376], ["O", "8g", 0.0472, 0.1455, 0.0426]], "relaxed_in": "r²SCAN+U (U = 1 eV on V)", "before_relaxation": {"source": "a calculated one from the Alexandria database", "space_group": "P4/n", "origin_choice": 2, "cell": {"a": 8.307, "c": 4.939}, "sites": [["Mg", "2c", 0.25, 0.25, 0.3297], ["V", "8g", 0.0331, 0.6595, 0.1368], ["O", "2a", 0.25, 0.75, 0], ["O", "8g", 0.0171, 0.3146, 0.5416], ["O", "8g", 0.0467, 0.1444, 0.0458]]}}, "notes_on_the_results": {"notes": ["Through its 8 O, Mg shares edges with 4 V, and corners with 8 V. Through its 5 O, V shares edges with 1 Mg and 3 V, and corners with 2 Mg and 3 V (V–O–V 125 to 141°).", "Another structure of this formula, one built by analogy with a form of BaV₄O₉, in space group Pc, lies 65 meV per atom above the crystal.", "Occupations of the d shells' natural orbitals, out of 1 for each spin, with U = 1 eV on V: V, majority 0.99, 0.36, 0.31, 0.28, 0.24 and minority 0.31, 0.25, 0.24, 0.22, 0.08.", "The electrons with a U may settle in several states, and this is the lowest that a search found in this cell.", "The band gap is indirect, from Γ to a point near k = (0, 0, 0.26). The least direct gap lies at a point near k = (0, 0, 0.14). Here k is in the reciprocal axes of the conventional cell."]}, "run_times": {"relaxation_and_ground_state": ["The learned potential PET-OMat, first guess at the structure, which DFT may not use (28 atoms): 16 s on 4 vCPUs (AMD EPYC).", "r²SCAN+U single point, 9 runs (28 atoms): from 10 s (45 k-points, light settings) to 37 s (128 k-points, spin-polarised) on 4 vCPUs, summing to 3.3 min.", "r²SCAN+U single point, 28 runs (spin-polarised): from 9 s (28 atoms, 45 k-points, light settings) to 47 s (28 atoms, 128 k-points) on 16 vCPUs, summing to 8.8 min.", "r²SCAN+U single point (28 atoms, 16 k-points, spin-polarised, light settings): 3 s on one H100 GPU.", "r²SCAN+U search for the lowest filling of the orbitals, 2 runs (28 atoms, 8 k-points, spin-polarised, light settings): 11 to 35 s each on 4 vCPUs.", "r²SCAN+U relaxation (28 atoms, 24 k-points, spin-polarised, 8 steps): 31 s on 4 vCPUs (Intel Xeon 6975P-C).", "r²SCAN+U relaxation, 2 runs (28 atoms, 45 k-points, spin-polarised): 56 s (5 steps) and 62 s (6 steps) on 16 vCPUs (Intel Xeon).", "r²SCAN+U single point with band energies (28 atoms, 128 k-points, bands at 43 k-points, spin-polarised): 4 s on one H100 GPU.", "r²SCAN+U single point with band energies (28 atoms, 128 k-points, bands at 10 k-points, spin-polarised): 67 s on 4 vCPUs (AMD EPYC 9R45).", "Together these used 3.3 vCPU-hours and 7 s of an H100."]}}